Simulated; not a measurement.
{"formula": "NbRhSi", "space_group": "Pnma", "property": "Raman spectrum", "method": {"name": "harmonic modes at Γ, from force constants by perturbation theory in r²SCAN", "program": "The DFT code, with our own scripts for the modes and their symmetries", "known_error": "In our tests on 8 metals, half of 23 measured Raman lines were met within 2.1%, but three were 13 to 15% off."}, "notes": ["Only a few kinds of bond are examined in naming a mode's motion, so it may also stretch others.", "The lines' areas aren't calculated.", "The k-points can move a metal's low modes far: in our tests a denser mesh raised one by half in one metal, and made a large imaginary one real in another."], "caution": "Some of these results are doubtful; see the notes after them.", "values": {"lines_allowed_by_symmetry": 18, "strongest_line_cm-1": null, "strongest_line_percent_of_area": null, "strongest_line_efficiency_1e-9_per_cm_per_sr": null, "total_efficiency_1e-9_per_cm_per_sr": null, "lines": [{"frequency_cm-1": 146, "symmetry": "B1g", "kinetic_energy_and_motion": "Nb 80%"}, {"frequency_cm-1": 155, "symmetry": "Ag", "kinetic_energy_and_motion": "Rh 45%, Nb 39%, Si 16%"}, {"frequency_cm-1": 167, "symmetry": "B3g", "kinetic_energy_and_motion": "Nb 90%"}, {"frequency_cm-1": 168, "symmetry": "Ag", "kinetic_energy_and_motion": "Nb 54%, Rh 35%"}, {"frequency_cm-1": 172, "symmetry": "B2g", "kinetic_energy_and_motion": "Rh 51%, Nb 45%"}, {"frequency_cm-1": 186, "symmetry": "B1g", "kinetic_energy_and_motion": "Rh 83%"}, {"frequency_cm-1": 189, "symmetry": "B3g", "kinetic_energy_and_motion": "Rh 80%"}, {"frequency_cm-1": 192, "symmetry": "B2g", "kinetic_energy_and_motion": "Nb 67%, Rh 29%"}, {"frequency_cm-1": 193, "symmetry": "Ag", "kinetic_energy_and_motion": "Nb 62%, Rh 37%"}, {"frequency_cm-1": 213, "symmetry": "B2g", "kinetic_energy_and_motion": "Nb 78%, Rh 21%"}, {"frequency_cm-1": 222, "symmetry": "Ag", "kinetic_energy_and_motion": "Rh 70%, Nb 29%"}, {"frequency_cm-1": 222, "symmetry": "B2g", "kinetic_energy_and_motion": "Rh 92%"}, {"frequency_cm-1": 365, "symmetry": "B2g", "kinetic_energy_and_motion": "Si 93%; stretches Rh–Si"}, {"frequency_cm-1": 365, "symmetry": "Ag", "kinetic_energy_and_motion": "Si 82%"}, {"frequency_cm-1": 392, "symmetry": "Ag", "kinetic_energy_and_motion": "Si 88%; stretches Rh–Si"}, {"frequency_cm-1": 398, "symmetry": "B3g", "kinetic_energy_and_motion": "Si 90%; stretches Rh–Si"}, {"frequency_cm-1": 405, "symmetry": "B1g", "kinetic_energy_and_motion": "Si 84%; stretches Rh–Si"}, {"frequency_cm-1": 413, "symmetry": "B2g", "kinetic_energy_and_motion": "Si 91%; stretches Rh–Si"}], "optical_modes_by_where_symmetry_allows_them": {"Raman": "6Ag + 3B1g + 6B2g + 3B3g", "infrared": "5B1u + 2B2u + 5B3u", "neither Raman nor infrared": "3Au"}}, "structure": {"cell": {"a": 6.413, "b": 3.747, "c": 7.306}, "sites": [["Nb", "4c", 0.025, 0.25, 0.1736], ["Rh", "4c", 0.1444, 0.25, 0.563], ["Si", "4c", 0.2693, 0.25, 0.8758]], "relaxed_in": "r²SCAN", "starting_structure": "a measured one from the Crystallography Open Database"}, "ground_state": {"method": "r²SCAN", "program": "dft", "energy_above_hull_meV_per_atom": 0, "magnetic_order": "none"}, "notes_on_the_results": {"notes": ["In r²SCAN the crystal has no gap, so any laser would be in resonance.", "A separate calculation of its harmonic spectrum, by frozen waves, found no imaginary mode at its own wavevectors."]}, "run_times": {"this_property": ["r²SCAN DFPT Γ-point phonons with their ground state (12 atoms, 500 k-points): 22 min on 16 vCPUs (Intel Xeon)."]}}